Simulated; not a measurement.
{"formula": "HfTi4Zn", "space_group": "P4/mmm", "property": "relaxed structure and formation energy", "method": {"name": "r²SCAN", "program": "dft", "known_error": "On alloys and other crystals with few anions or none in our tests, it missed measured formation enthalpies by 0.05 eV per atom and volumes by 1.5% on average. Its competing phases and elements may have used any of our builds. Put on one zero, their energies agreed within 0.13 meV per atom in nine of ten, but about one magnetic run in fifty ended in another state."}, "notes": ["A learned potential took the relaxation's first steps, and DFT finished it. No distortion of lower symmetry was looked for, except any that an order of spins or orbitals brings, so the crystal may be unstable against one.", "The values with spin–orbit coupling rest on a further run, with no atom moved. All the others leave it out.", "The hull is built from a list of measured and predicted phases of these elements, in the same method. Most of those were relaxed by a learned potential and then loosely by DFT, which in a few left the potential's cell as it was.", "In our tests the cohesive energies of 22 transition metals missed by 0.4 eV per atom on average, and a compound carries its elements' errors in proportion.", "The states at the Fermi level are averaged over about 0.1 eV.", "A label such as Ti1 counts that element's sites, in the structure's order.", "The formation energy is relative to hcp Hf, ω-Ti (lower in r²SCAN than its usual form) and hcp Zn.", "Our list of phases has no other structure of this formula, so none was compared."], "structure": {"cell": {"a": 2.997, "c": 11.726}, "sites": [["Hf", "1a", 0, 0, 0], ["Ti", "2g", 0, 0, 0.3506], ["Ti", "2h", 0.5, 0.5, 0.1885], ["Zn", "1d", 0.5, 0.5, 0.5]], "relaxed_in": "r²SCAN", "before_relaxation": {"source": "a calculated one from the Alexandria database", "space_group": "P4/mmm", "cell": {"a": 2.995, "c": 11.813}, "sites": [["Hf", "1a", 0, 0, 0], ["Ti", "2g", 0, 0, 0.3476], ["Ti", "2h", 0.5, 0.5, 0.1861], ["Zn", "1d", 0.5, 0.5, 0.5]]}}, "values": {"formation_energy_eV_per_atom": -0.032, "energy_above_hull_meV_per_atom": 67, "cohesive_energy_eV_per_atom": 4.46, "band_gap_eV": 0.0, "states_at_fermi_level_per_eV_per_atom": 1.19, "unenhanced_sommerfeld_coefficient_mJ_per_K2_per_mol_of_atoms": 2.8, "density_g_per_cm3": 6.86, "volume_Å3_per_atom": 17.55, "magnetic_order": "none", "formation_energy_with_spin_orbit_eV_per_atom": -0.035, "band_gap_with_spin_orbit_eV": 0.0, "states_at_fermi_level_with_spin_orbit_per_eV_per_atom": 1.19, "dimensions_of_bonding": 3, "is_polar": false, "nearest_neighbours_Å": {"Ti–Zn": 2.75, "Ti–Ti": 2.85, "Hf–Hf": 3.0}, "neighbours": {"Hf": "4 Hf at 3.00 Å and 8 Ti at 3.06 Å [cuboctahedron]", "Ti1": "4 Zn at 2.75 Å and 8 Ti (4 at 2.85 and 4 at 3.00 Å) [cuboctahedron]", "Ti2": "8 Ti (4 at 2.85 and 4 at 3.00 Å) and 4 Hf at 3.06 Å [cuboctahedron]", "Zn": "8 Ti at 2.75 Å and 4 Zn at 3.00 Å [cuboctahedron]"}, "lowest_mixture_of_other_formulas": [{"formula": "HfTi2", "space_group": "P6/mmm", "share_of_atoms": 0.5, "formation_energy_eV_per_atom": -0.017, "structure_is_from": "OQMD"}, {"formula": "Ti2Zn", "space_group": "I4/mmm", "share_of_atoms": 0.5, "formation_energy_eV_per_atom": -0.18, "structure_is_from": "the Materials Project"}], "energy_above_that_mixture_meV_per_atom": 67}, "notes_on_the_results": {"notes": ["No lower state came from starting with parallel or opposed spins."]}, "run_times": {"relaxation_and_ground_state": ["The learned potential PET-MAD, first guess at the structure, which DFT may not use (6 atoms): 17 s on 4 vCPUs (AMD EPYC).", "r²SCAN single point, 16 runs: from 9 s (6 atoms, 400 k-points, light settings) to 35 s (12 atoms, 200 k-points, spin-polarised, light settings) on 4 vCPUs (AMD EPYC), summing to 5.0 min.", "r²SCAN single point (12 atoms, 200 k-points, spin-polarised, light settings): 16 s on 16 vCPUs (AMD EPYC).", "r²SCAN relaxation (6 atoms, 392 k-points, 7 steps): 24 s on 4 vCPUs (AMD EPYC).", "r²SCAN relaxation (6 atoms, 864 k-points, 4 steps): 10 s on 16 vCPUs (AMD EPYC).", "r²SCAN single point with band energies (6 atoms, 400 k-points, bands at 207 k-points): 19 s on 4 vCPUs (AMD EPYC).", "r²SCAN single point with density of states (6 atoms, 200 k-points, 1,600-point k-mesh for the density of states): 16 s on 4 vCPUs (AMD EPYC).", "r²SCAN+SOC single point with density of states (6 atoms, 200 k-points, 1,600-point k-mesh for the density of states): 18 s on 16 vCPUs (AMD EPYC).", "Together these used 37 vCPU-minutes."]}}